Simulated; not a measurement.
{"step": "Al(CH3CH(CH2)CH3)2* + TaBr5* → Al(CH3CH(CH2)CH3)2Br* + TaBr4*", "abbreviations": {"CH3CH(CH2)CH3": "isobutyl, C4H9"}, "face": "Al₃Ta(110)", "about": "Part of a network of reactions for the thermal atomic layer deposition of Al3Ta on itself. The slab was cut from the crystal at rev-vdW-DF2's lattice (a = 3.846, c = 8.550 Å), and is 8.1 Å thick, with its lowest 57% of atoms held and Al outermost. In rev-vdW-DF2 it had the lowest surface energy of 23 endings of 9 low-index faces that aren't polar, each in its smallest cell, at chemical potentials midway between those of the film's equilibria with its two neighbouring solids. In rev-vdW-DF2's tests of this slab with Cl, CO and an adatom, a finer k-mesh than the energies' moved an energy of adsorption by up to 0.01 eV (0.7%), a wider cell (where the site was the same) by 0.01 eV (0.6%), and more held layers by 0.04 eV (2.3%), where the percentages are of those energies' mean size.", "method": "Plane-wave PAW DFT in our DFT code. rev-vdW-DF2 made the structures and vibrations, from starts that learned potentials proposed, and r²SCAN+rVV10, optB88-vdW and RPBE are single points on those structures. optB88-vdW is close kin to rev-vdW-DF2, so their agreement shows little, and RPBE has no dispersion, so it binds large fragments too weakly. A star marks what is adsorbed. Each fragment is alone in its cell on a clean face, where a film that grows is crowded and rough. Energies are electronic, with no zero-point energy unless they say so. The slab is Al88Ta24, with its lowest 64 atoms held, in a cell of 1.86 nm² by 27.5 Å, with a dipole correction. Its k-mesh is 2×2 shifted for structures and 3×3 shifted for energies, which are extrapolated from a Gaussian smearing of 0.2 eV. Each energy had a search for lower electronic states. rev-vdW-DF2's also tested for a magnet, and the other methods have spin only where it found one. Wavenumbers are with the slab held still, so by the reduced mass the stretch of a bond to one of its atoms is too low, by up to about half where that atom is much the lighter. Reactants and products are each at their lowest found, and apart, from runs that aren't among those timed here. For a metal complex that any cycle doses, a whole silane, H2, O2, O3 and N2O, that is only among the forms in which it lands from the gas. Atoms count as bonded within 1.22 times the sum of their covalent radii plus 0.1 Å, and hollows of different stacking aren't told apart.", "search": "The learned potential PET-MAD began 18 scans and 40 guesses with the bonds half made, and refined the lowest, which it also tried at 24 other places. Another learned potential climbed from 32 copies of the lowest tops. DFT tried 4 of the lowest paths, and a lower one may exist. Moves between sites and conformers are taken to be faster than the step. One calculator jumped between all these structures, which is the likely cause of any warning on its trajectory's energy.", "known_errors": ["Against 15 barriers of small molecules on Ru, Rh, Ir and NiAl, derived from measurements (three are those of functionals that match molecular beams, one of them RPBE), the mean absolute error was 0.41 eV (46% of the mean size) in rev-vdW-DF2, 0.50 (55%) in r²SCAN+rVV10, 0.35 (39%) in optB88-vdW and 0.16 (18%) in RPBE. On average rev-vdW-DF2 put the 7 from the gas 0.56 eV (77%) too low, the 5 splittings on the surface 0.29 eV (31%) too low and the 3 recombinations 0.28 eV (22%) too high. In rev-vdW-DF2, 29 differences between them of over 0.2 eV (0.87 on average) were 58% off, and 86% had the right sign. So rev-vdW-DF2 missed our pass mark (0.2 eV and 25%, with differences under 50% off and 85% right in sign). RPBE met it. Trends between faces are barely tested. No measured case had a halogen, a precursor or a large ligand, or was on Mo or a silicide.", "In all 26 whole reactions that were checked against tabulated enthalpies (of metal halides, carbonyls and RuO₄), all four methods put the way from the gaseous precursor to the film too far uphill, by a mean 1.6 to 1.9 eV a molecule (47% to 57% of the mean size). Their spread doesn't show this error, and how it's shared among the steps is unknown.", "A random 162 steps were searched again on PET-MAD alone, about three times as hard and from another seed. In rev-vdW-DF2 its top was over 0.1 eV lower (about 14% of a typical barrier) in 24, and that much higher in 11. Only 10 of the lower ones were converged saddles that lead to the products, and those were at most 0.5 eV lower.", "As a test of the program alone, VASP made r²SCAN+rVV10 single points on the same structures for 1099 steps of smaller fragments without spin. Its barriers differed from our DFT code's by a mean 0.004 eV (0.6% of their mean size), and by at most 0.03."], "outcome": "The top is a saddle that was converged on DFT's forces, with a negative curvature along its mode. DFT relaxations from its two sides gave the structures before and after it. Those could stop at 0.05 eV/Å, so either may be a shelf and no true minimum.", "top_above_the_reactants_eV": {"rev-vdW-DF2": -0.08, "r²SCAN+rVV10": 0.05, "optB88-vdW": -0.07, "RPBE": 0.19, "range": "0.27 eV, of values near zero (0.13 eV without RPBE)"}, "reaction_energy_eV": {"rev-vdW-DF2": -1.45, "r²SCAN+rVV10": -1.37, "optB88-vdW": -1.4, "RPBE": -1.33, "range": "0.12 eV, 9% of their mean size (0.08 eV without RPBE)", "signs": "agree"}, "rates": {"about": "By transition-state theory, at kT/h over the highest in free energy of the top and the two sides, with no tunnelling, diffusion or count of equivalent paths. Where two fragments meet, a constant is per site, and is to be multiplied by both coverages. The adsorbate's atoms vibrate harmonically on a rigid slab, with imaginary modes and those under 50 cm⁻¹ raised to that, which understates the entropy of what is loosely bound.", "°C": [200, 300, 400], "forward": {"rev-vdW-DF2_zero_point_change_to_the_top_eV": 0.0, "rev-vdW-DF2_prefactor_over_the_top_at_300_°C_per_s": "6.1e+11", "log10_rate_constant_per_s": {"rev-vdW-DF2": [12.6, 12.5, 12.4], "r²SCAN+rVV10": [11.2, 11.3, 11.4], "optB88-vdW": [12.5, 12.4, 12.3], "RPBE": [9.7, 10.1, 10.3], "range": [2.9, 2.4, 2.1], "range_without_RPBE": [1.4, 1.2, 1.0]}}, "backward": {"rev-vdW-DF2_zero_point_change_to_the_top_eV": -0.02, "rev-vdW-DF2_prefactor_over_the_top_at_300_°C_per_s": "4.5e+12", "log10_rate_constant_per_s": {"rev-vdW-DF2": [-1.6, 0.9, 2.6], "r²SCAN+rVV10": [-2.2, 0.4, 2.2], "optB88-vdW": [-1.4, 1.1, 2.8], "RPBE": [-3.3, -0.5, 1.5], "range": [1.9, 1.6, 1.3], "range_without_RPBE": [0.8, 0.7, 0.6]}}}, "in_rev-vdW-DF2": {"apart": {"Al(CH3CH(CH2)CH3)2*": "Al to 3 Al and 1 Ta", "TaBr5*": "Ta to 4 Al and 1 Ta; Br to 1 Al (×4)", "Al(CH3CH(CH2)CH3)2Br*": "Al to 3 Al and 1 Ta; Br to 1 Al; C to 1 Al", "TaBr4*": "Ta to 4 Al and 1 Ta; Br to 1 Al (×4)"}, "along_the_path": {"before": {"eV_against_the_top_on_the_structures_mesh": -0.07, "parting_Ta28–Br30_Å": 2.77, "forming_Al1–Br30_Å": 5.03, "bonded": "Al to 3 Al and 1 Ta; C to 1 Al; Ta to 3 Al and 1 Ta; Br to 2 Al (×2); Br to 1 Al (×2)"}, "top": {"eV_against_the_top_on_the_structures_mesh": 0.0, "parting_Ta28–Br30_Å": 2.96, "forming_Al1–Br30_Å": 3.95, "bonded": "Al to 3 Al and 1 Ta; C to 1 Al; Ta to 4 Al and 1 Ta; Br to 1 Al (×3); Br to 2 Al"}, "after": {"eV_against_the_top_on_the_structures_mesh": -1.01, "parting_Ta28–Br30_Å": 4.97, "forming_Al1–Br30_Å": 2.58, "bonded": "Al to 3 Al and 1 Ta; C to 1 Al; Ta to 4 Al and 1 Ta; Br to 1 Al (×4); Br to 2 Al"}}, "at_the_top": {"bonds_to_the_slab_Å": {"Al1–Al(s)": [2.63, 3.0, 3.08], "Al1–Ta(s)": [2.71], "C15–Al(s)": [2.16], "Ta28–Ta(s)": [2.87], "Ta28–Al(s)": [2.88, 3.05, 3.06, 3.21], "Br29–Al(s)": [2.51], "Br30–Al(s)": [2.46], "Br31–Al(s)": [2.63, 2.65], "Br33–Al(s)": [2.46]}, "own_bonds_Å": {"Al1–C2": 2.0, "C2–C5": 1.53, "C5–C7": 1.53, "C5–C11": 1.53, "Al1–C15": 2.34, "C15–C18": 1.54, "C18–C20": 1.53, "C18–C24": 1.53, "Ta28–Br29": 2.69, "Ta28–Br30": 2.96, "Ta28–Br31": 2.94, "Ta28–Br32": 2.61, "Ta28–Br33": 2.71}, "bader_charge_e": -2.54, "bader_charges_e": {"Al1": 1.23, "C2": -0.68, "C5": 0.08, "C7": 0.01, "C11": 0.03, "C15": -0.84, "C18": 0.07, "C20": 0.03, "C24": 0.01, "Ta28": 1.11, "Br29": -0.67, "Br30": -0.71, "Br31": -0.73, "Br32": -0.54, "Br33": -0.67}, "work_function_eV": {"clean": 4.01, "with_it": 4.38}, "d_band_centre_of_the_bonded_atoms_when_clean_eV": 0.47, "largest_move_of_a_slab_atom_Å": 0.22, "wavenumbers_cm-1": "12i 28 30 37 43 46 49 53 67 69 77 84 86 90 94 99 103 105 117 125 131 146 148 153 160 162 166 182 185 190 209 231 239 249 276 293 349 374 384 399 424 489 558 598 647 790 809 884 895 922 926 939 940 975 994 1044 1048 1141 1145 1149 1164 1176 1183 1271 1283 1294 1299 1346 1347 1361 1364 1371 1383 1408 1422 1431 1438 1443 1446 1448 1449 2751 2779 2850 2867 2887 2894 2901 2930 2933 2949 2952 2978 2990 2993 2997 3005 3009 3017", "structure_Å": "Al1 0.00 0.00 1.48; C2 0.90 0.35 3.22; H3 1.44 -0.60 3.41; H4 0.14 0.42 4.02; C5 1.88 1.52 3.36; H6 2.58 1.51 2.48; C7 1.16 2.87 3.35; H8 0.50 2.96 4.24; H9 1.86 3.72 3.36; H10 0.50 2.99 2.47; C11 2.74 1.40 4.62; H12 3.28 0.45 4.65; H13 3.48 2.22 4.68; H14 2.10 1.45 5.52; C15 -1.97 -0.94 2.32; H16 -2.41 -1.95 2.17; H17 -1.16 -1.19 3.04; C18 -3.01 -0.05 3.02; H19 -3.89 -0.01 2.34; C20 -3.51 -0.69 4.32; H21 -2.68 -0.77 5.05; H22 -4.30 -0.08 4.78; H23 -3.91 -1.70 4.15; C24 -2.55 1.39 3.25; H25 -3.38 2.02 3.59; H26 -2.16 1.85 2.32; H27 -1.76 1.44 4.01; Ta28 4.84 -3.64 1.69; Br29 7.37 -3.18 2.48; Br30 1.96 -3.33 2.31; Br31 5.92 -6.32 2.23; Br32 4.49 -4.15 4.23; Br33 4.59 -1.07 2.53; Ta(s) 0.44 -0.02 -1.20; Al(s) 0.68 2.58 -0.05; Al(s) 0.19 -2.57 -0.06; Al(s) -2.09 -0.92 0.16; Ta(s) 4.73 -3.39 -1.16; Al(s) 4.37 -5.99 0.11; Al(s) 4.95 -0.85 0.11; Al(s) 7.17 -2.52 0.07; Al(s) 2.33 -4.28 0.08; Al(s) 6.63 -7.59 0.05"}}, "notes": ["Whatever has over nine atoms other than H is in a wider cell than the rest. Each energy is taken against its own cell's clean slab.", "In rev-vdW-DF2, optB88-vdW the top lies below the reactants or the products, so the barrier is only the rise to the higher of those."], "notes_on_the_results": {"doubts": ["The minimum just before the top, with the reactants side by side, lies 0.15 eV below them apart, so the barrier from there is that much higher."]}, "run_times": ["a search for a fragment's poses with the learned potential PET-MAD (139 atoms): 1,029 s on 16 vCPUs (AMD EPYC).", "a search for a step's saddles with the learned potential PET-MAD (145 atoms): 6,596 s on 16 vCPUs (Intel Xeon).", "rev-vdW-DF2 search for a saddle and its ends in our DFT code, with the learned potential PET-MAD choosing the steps, 2 runs (145 atoms): 1,944 to 17,741 s each on 16 vCPUs (Intel Xeon).", "rev-vdW-DF2 relaxation of a slab in our DFT code (112 atoms): 74 s on 16 vCPUs (AMD EPYC).", "rev-vdW-DF2 single point on a slab in our DFT code, with a search for lower electronic states, 2 runs (112 atoms): 42 to 577 s each on 16 vCPUs (AMD EPYC).", "r²SCAN+rVV10 single point on a slab in our DFT code, with a search for lower electronic states, 2 runs (112 to 145 atoms): 257 to 684 s each on 16 vCPUs (AMD EPYC, Intel Xeon).", "optB88-vdW single point on a slab in our DFT code, with a search for lower electronic states, 2 runs (112 to 145 atoms): 103 to 105 s each on 16 vCPUs (AMD EPYC).", "RPBE single point on a slab in our DFT code, with a search for lower electronic states, 2 runs (112 to 145 atoms): 89 to 123 s each on 16 vCPUs (Intel Xeon).", "searches for saddles and their ends with a learned potential, and not DFT (145 atoms): 15 s on one shared H100.", "a run of our DFT code that needed more memory (145 atoms): 595 s on 16 vCPUs (Intel Xeon).", "rev-vdW-DF2 single point on a slab in our DFT code, with a search for lower electronic states (145 atoms): 403 s on 32 vCPUs (AMD EPYC).", "rev-vdW-DF2 force constants of an adsorbate by finite differences in our DFT code, 6 runs (145 atoms): 867 to 9,015 s each on 16 vCPUs (AMD EPYC, Intel Xeon)."]}